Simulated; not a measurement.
{"formula": "GeAsSe", "space_group": "Pnna", "property": "core-level shift in X-ray photoemission", "of": {"line": "As 3d", "reference": "arsenic, in space group 166"}, "method": {"name": "r²SCAN without spin–orbit coupling, with a core electron taken out of one atom in a supercell of 48 atoms, and the valence electrons relaxed (ΔSCF). Our own script subtracts the reference crystal's result", "program": "VASP 6.6.1, with our DFT code and pydefect 0.10.1 for a charged supercell's images", "known_error": "In our tests on 31 lines of mostly covalent crystals with a gap and no oxygen or halogen, it missed the measured shifts by 0.3 eV on average, usually too high, and by about 0.9 in diamond, AlN and ZnS, while in ionic oxides most shifts were about 1 eV too high."}, "notes": ["The hole leaves the supercell charged. The screening part includes a correction of +0.21 eV for its periodic images, with the electrons' permittivity of 7.2 to 9.5 that our DFT code gives in r²SCAN.", "Counted from the valence band's top, as the known error's measurements of such crystals are too, a shift tells as much of that top as of the atom's charge. Counted from the Fermi level, as most spectra are, the line would lie higher by up to that top's real distance from the conduction band. The top is r²SCAN's, whose error differs between kinds of state, so a small shift between two crystals with unlike tops may be the functional's.", "A positive shift is a higher binding energy than the reference's. The initial-state part is from the level's depth in the ground state, and the screening part is positive where the hole is screened less well than in the reference. Satellites, vibrations and surfaces are left out.", "The level's depth is from the crystal's own cell, and the screening part from two runs of the supercell with the same settings, with the hole and without. There the hole's atom is a species of its own, and the others may have softer PAW files.", "The reference was calculated at its measured structure.", "The remaining notes are on the crystal's structure and ground state.", "The gap in r²SCAN+rVV10 is typically 20 to 30% too narrow, by our tests."], "caution": "Some of these results are doubtful; see the notes after them.", "values": {"binding_energy_from_the_valence_band_top_eV": 40.43, "binding_energy_shift_eV": -1.27, "initial_state_part_eV": -1.6, "screening_part_eV": 0.33, "counted_from": "the valence band's top", "reference_counted_from": "the Fermi level"}, "structure": {"cell": {"a": 5.085, "b": 10.188, "c": 11.907}, "sites": [["Ge", "4c", 0.25, 0, 0.2343], ["Ge", "4d", 0.7052, 0.25, 0.25], ["As", "8e", 0.0785, 0.5855, 0.8688], ["Se", "8e", 0.0716, 0.6566, 0.39]], "relaxed_in": "r²SCAN+rVV10", "starting_structure": "a measured one from the Crystallography Open Database"}, "ground_state": {"method": "r²SCAN+rVV10", "program": "our DFT code", "energy_above_hull_meV_per_atom": 0, "magnetic_order": "none"}, "notes_on_the_results": {"notes": ["In the supercell of the reference, arsenic, the hole raises the Fermi level by 0.2 eV, so these energies may all be too low by up to that much."]}, "run_times": {"this_property": ["Our DFT code, r²SCAN DFPT permittivity and Born charges with their ground state (24 atoms, 36 k-points, further k-points of its own for the field's response): 82 s on 16 vCPUs (AMD EPYC).", "pydefect, image-charge correction: 2 s on 4 vCPUs (AMD EPYC).", "Its runs, timed or not, include those on its reference."]}}